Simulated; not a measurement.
{"formula": "Sr4Ta2O9", "space_group": "P6_3/m", "property": "point defect", "of": {"defect": "Ta on Sr's site", "site": ["Sr", "2b", 0, 0, 0]}, "method": {"name": "r²SCAN supercell at one k-point, searched from several starting structures in PBEsol, relaxed in VASP, given its energies by single points in our DFT code, corrected for its size, and set against HSE06's band edges", "program": "VASP 6.6.1 for the supercells' structures, with our DFT code for their energies, our DFT code for the band edges and the permittivity, and pydefect 0.10.1 for the correction", "known_error": "This sort of defect wasn't checked systematically, but donors' levels deeper than 0.1 eV were 0.4 eV from measured ones on average, and anion vacancies' 0.6 eV; formation energies were 0.5 eV off for Schottky and Frenkel pairs, nearly all in halides, and a like calculation of neutral oxygen vacancies was 0.8 eV off. All those tests but the oxygen vacancies' had VASP's energies for the supercells, and not our DFT code's. The cells weren't relaxed again in our DFT code, which would usually change the energies only slightly. A capture's relaxation and emission peak are more sensitive to that."}, "notes": ["The remaining notes are on the crystal's structure and ground state.", "In a wide-gap oxide of Ti, V, Nb, Ta, Mo or W, the gap in r²SCAN is typically 0 to 15% below the measured edge of absorption, by our tests."], "caution": "Some of these results are doubtful; see the notes after them.", "structure": {"cell": {"a": 5.885, "c": 15.69}, "sites": [["Sr", "2a", 0, 0, 0.25], ["Sr", "2b", 0, 0, 0], ["Sr", "4f", "1/3", "2/3", 0.1375], ["Ta", "4f", "1/3", "2/3", 0.6548], ["O", "6h", 0.4495, 0.04, 0.25], ["O", "12i", 0.0823, 0.3506, 0.6029]], "relaxed_in": "r²SCAN", "starting_structure": "a calculated one from the Alexandria database"}, "values": {"host_band_gap_eV": 5.89, "stable_charges": [3, 2, 1, 0, -1, -3], "transition_levels": [{"charges": "+3/+2", "above_valence_band_eV": 4.24, "below_conduction_band_eV": 1.65}, {"charges": "+2/+1", "above_valence_band_eV": 4.53, "below_conduction_band_eV": 1.36}, {"charges": "+1/0", "above_valence_band_eV": 4.9, "below_conduction_band_eV": 0.99}, {"charges": "0/-1", "above_valence_band_eV": 4.98, "below_conduction_band_eV": 0.91}, {"charges": "-1/-3", "above_valence_band_eV": 5.51, "below_conduction_band_eV": 0.38}], "formation_energy_with_fermi_level_at_valence_band_top_eV": {"+3": null, "+2": -5.3, "+1": null, "0": null, "-1": null, "-2": 14.84, "-3": null}, "formation_energy_with_fermi_level_in_mid_gap_eV": null, "growth_for_these_energies": {"favours_the_defect": "most", "chemical_potentials_from_elements_at_0_K_eV": {"Ta": 0.0, "Sr": -1.11}, "in_equilibrium_with": ["elemental Ta", "solid Sr₆Ta₂O₁₁ (structure by analogy)", "solid Sr₅Ta₄O₁₅ from the Materials Project"]}, "opposite_growth": {"chemical_potentials_from_elements_at_0_K_eV": {"Ta": -9.64, "Sr": -4.96}, "in_equilibrium_with": ["O₂ gas at 1000 K and 1 bar", "solid Sr₆Ta₂O₁₁ (structure by analogy)", "solid Sr₅Ta₄O₁₅ from the Materials Project"], "adds_to_formation_energy_eV": 5.78}, "unpaired_electrons": {"+3": null, "+2": 1, "+1": null, "0": null, "-1": null, "-3": 2}}, "ground_state": {"method": "r²SCAN", "program": "our DFT code", "energy_above_hull_meV_per_atom": 7, "magnetic_order": "none"}, "notes_on_the_results": {"notes": ["From another starting structure this defect rearranged the whole cell, so a lower form exists, its energies are upper limits, and its levels may be wrong.", "Charges from +3 to −3 were calculated, in a supercell of 90 atoms whose images lie 10.2 Å apart. There, at one mean-value k-point, away from Γ, VASP relaxed 33 defect structures with PBEsol, and then, with r²SCAN, the best at each charge that the defect held. A relaxation stops, often at its first step in the second functional, once it is predicted to gain under 4 meV more in the first or 8 meV in the second, and that gain is counted. One that runs out of steps may have up to 50 meV left. The size correction (after Kumagai and Oba) uses a static permittivity of 15 to 24 by axis. Of the two sites on which it settled, it is on the one that is lowest at a charge of +3, by 2.13 eV in PBEsol. Its other charges were started only there, and on another site its levels may differ.", "Aligned by the mean electrostatic potential, HSE06's valence-band top lies 0.75 eV below r²SCAN's, and its conduction-band bottom 0.26 eV above r²SCAN's, whose gap is 4.88 eV with the supercell's settings. These values leave out spin–orbit coupling, which narrows the ground state's gap by 0.03 eV. Unless it is said below, a deep level stays put while those edges move, so its depth changes by that edge's shift.", "The formation energies and levels are from single points in our DFT code with r²SCAN, at the same k-point, on the structures that VASP relaxed: the perfect cell's and the defect's at charges of +3, +2, +1, 0, −1, −2 and −3. The elements' energies are our DFT code's too, as the chemical potentials are. The structures, the spins, the orbitals that decide which states count and the relaxation that follows a capture are VASP's. So are r²SCAN's own gap and band edges above, and the energy by which the perfect crystal traps a carrier, which therefore compares only roughly with the energies here.", "The level (−1/−3) takes more than one electron at once (negative U), and there the charge −2 lies 0.23 eV higher.", "At a charge of +3, it has 6 O at 2.04 Å, where Sr had 6 O at 2.47 Å. At a charge of +2, with one unpaired electron and 69% of the atoms' spin on one Ta, it has 6 O at 2.06 to 2.11 Å, where Sr had 6 O at 2.47 Å. At a charge of +1, with two unpaired electrons and 67% of the atoms' spin on one Ta, it has 6 O at 2.14 to 2.17 Å, where Sr had 6 O at 2.47 Å. At a charge of 0, with three unpaired electrons and 57% of the atoms' spin on one Ta, it has 6 O at 2.18 Å, where Sr had 6 O at 2.47 Å. At a charge of −1, it has 4 O at 1.90 to 2.21 Å, where Sr had 6 O at 2.47 Å (of which 2 O are now 3.15 to 3.30 Å away), and lies 1.0 Å off the site, and one Sr atom has moved 1.4 Å towards the defect's site.", "It didn't settle on every site, so a lower one may have been missed. Where Ta has a partly filled d or f shell, its levels are less sure, since r²SCAN misplaces such a shell.", "O₂ is taken as no richer than at 1000 K and 1 bar, and all else is at 0 K. With the Fermi level near enough to the valence-band top its energy is below zero, so it would form until it had pushed the Fermi level back.", "By this method, the last electron at a charge of −1 and −3 is bound hardly more deeply, if at all, than one that traps itself in the perfect crystal, which gains 0.85 eV with its self-interaction avoided. So it may belong or pass to the host, and those charges may not be stable. The charge 0 is stable by only 0.04 eV, which is within this method's error, so it may not be stable at all. Its structure at a charge of −3 isn't described here, and may differ by bonds that are broken or made. Each charge's spin was chosen at a k-point that splits degenerate levels, and in PBEsol unless another came close there, so a higher one may be the true one. Only the nearest neighbours are listed, so longer bonds may be left out. In such a compound of Ta, HSE06's gap may be too wide as well as too narrow, and the levels' depths err with it. The edges' error also passes into the formation energies of charged states, and of those with a shallow or localised carrier.", "At one or more charges, the potentials at the distant atoms, on which the correction for the supercell's size is aligned, disagree among themselves. So that correction is unusually uncertain there, and the values that it's likeliest to spoil aren't given.", "At some charges this defect may have a lower structure than the one that is described here, on this site or another. So the values that this is likeliest to change aren't given, and the others are for the structures that were found.", "The remaining notes are on the crystal's structure and ground state.", "The crystal lies 7 meV per atom above another structure of this formula, one from Alexandria in space group P2_1/c."]}, "run_times": {"this_property": ["Our DFT code, HSE06 single point with band energies (30 atoms, 32 k-points, bands at 2 k-points): 2.7 min on 16 vCPUs (AMD EPYC).", "Our DFT code, r²SCAN single point with band energies (30 atoms, 50 k-points, bands at 4 k-points): 17 s on 4 vCPUs (AMD EPYC).", "Our DFT code, r²SCAN DFPT Γ-point phonons, permittivity and Born charges with their ground state (30 atoms, 32 k-points, further k-points of its own for the field's response): 62 s on 16 vCPUs (AMD EPYC).", "pydefect, finite-size charge corrections, 40 runs: 2 to 3 s each on 4 vCPUs (AMD EPYC), summing to 1.7 min.", "Our DFT code, r²SCAN single point, 8 runs (90 atoms, 1 k-point): from 35 s to 4.3 min (spin-polarised, charged cell) on 4 vCPUs (Intel Xeon), summing to 20 min.", "Its runs, timed or not, include those on the perfect crystal, and any on an element, but not those behind its hull of competing phases."]}}